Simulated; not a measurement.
{"material": "amorphous SiO₂/largely crystalline HfO₂ with an oxide layer of 50% Ge and 50% Tl", "family": "dipole layers between amorphous silica and largely crystalline hafnia", "design": {"dopant": "Tl", "codopant": "Ge", "share": 50}, "added_cations_1e14_per_cm2": {"Ge": 3.63, "Tl": 3.63}, "method": "Learned potentials made this structure. NEP89 quenched the two films, and PET-MAD relaxed them, and then, with every mass set to 25 u, melted the middle of the stack at 5000 K, held it at 3200 K for 4.5 ps, cooled it to 1400 K in 9 ps and then to 100 K, and relaxed it. r²SCAN at 500 eV (PAW, Γ point, dipole correction) then relaxed it for up to 12 steps, towards 0.12 eV/Å. Atoms tagged 0 stayed where the potentials put them, and those tagged 2 moved as one body. The undoped stacks' and crystalline oxides' values were calculated beforehand in the DFT code, with the same PAW files. A threshold shift is the vacuum step of a blank, which is the same stack with a layer of HfO₂, less this stack's.", "check_against_measurements": "This method missed its check: for six elements, differences between mean shifts were 0.32 V off, where 0.25 was allowed and predicting no change gives 0.44. That supports a large change's direction, and not its size. The other quantities are unchecked. No measured shift was compared for Ge. No measured shift was compared for Tl.", "limits": "There is no silicon channel, gate metal or fixed charge, and the layer was put at the interface by hand. The potentials have no explicit long-range electrostatics. PET-MAD's energies favour large dipoles more than r²SCAN's do, so it probably exaggerates differences between layers. The slab's free faces can set its gap. The melt's height is fixed by an assumed volume for each oxide, which the added thickness mostly repeats.", "note": "This is one small glass. Its step scatters from glass to glass by 0.6 to 1.2 V, depending on the layer, so only the mean of many is a prediction. A state's shares are as the DFT code divides it among the atoms, and another division would give other shares.", "zero_of_the_shifts": "The blank only adds HfO₂ to HfO₂, which should shift nothing, yet its vacuum step lies 0.26 ± 0.05 V from that of the stack with no layer, for an unknown cause. So the zero of these shifts is unsure by about that much, and those from the blank were mostly more negative than the measured ones.", "threshold_shift_of_all_cells_V": {"mean": -0.809, "standard_error": 0.084, "cells": 128, "mean_from_the_stack_with_no_layer": -0.544}, "r2SCAN": {"vacuum_step_hafnia_less_silica_eV": -0.168, "slab_gap_eV": 3.382, "highest_filled_state_shares": {"Si": 0.0, "O": 0.94, "Hf": 0.05, "Ge": 0.0, "Tl": 0.01}, "lowest_empty_state_shares": {"Si": 0.06, "O": 0.57, "Hf": 0.05, "Ge": 0.24, "Tl": 0.09}, "threshold_shift_V": -1.205, "largest_force_left_eV_per_angstrom": 0.083, "dopants": {"Ge": {"effective_coordination_number": 4.17, "oxygen_bond_angstrom": 1.786, "share_of_its_oxygens_on_Si": 0.33, "share_of_its_oxygens_on_Hf": 0.6}, "Tl": {"effective_coordination_number": 4.27, "oxygen_bond_angstrom": 2.689, "share_of_its_oxygens_on_Si": 0.67, "share_of_its_oxygens_on_Hf": 0.47}}, "Si_O_Si_bridges": 44, "oxygens_on_one_Si": 8, "O_O_bonds": 0}, "structure_from_the_learned_potentials": {"cell_angstrom": [10.5, 10.5, 29.0], "elements": "Si Si Si O Si O Si O O O O Si Si Si Si O O Si O Si Si O O Si O Si O O Si O O Si O Si O Si Si O Si Si Si O O O O O O O O Si O O O O Si O O O O O O O O O O O O O O O O O O Hf Hf O O O O O O O O O Hf O O O O O O O O Hf O O O Hf O Hf O O Hf O Hf Hf Hf O O O Hf O O Hf Hf O O Hf O O Hf Hf O O O Hf Hf O O Hf Hf O Hf O O O O Hf Hf O O Hf O O O O O O O O O O O Ge Tl Tl O Tl Ge Ge Tl Ge", "tags": "101111000111011101011101101001101000010001110000010101001001000001010111211112112111222122212111221211221122222222112222112121111211212112121221111111111111111111", "positions_angstrom": [[3.226, 5.547, 13.18], [4.583, 10.281, 6.143], [4.504, 6.097, 10.498], [10.214, 0.114, 14.558], [9.302, 5.424, 10.925], [8.402, 4.291, 10.108], [7.96, 3.932, 8.529], [3.571, 0.845, 5.385], [2.392, 4.998, 7.647], [0.547, 0.151, 11.307], [5.695, 6.882, 9.704], [9.223, 1.32, 14.177], [2.43, 1.911, 5.902], [1.665, 9.832, 10.47], [4.208, 3.182, 10.338], [2.756, 0.346, 9.725], [4.439, 0.126, 7.746], [1.42, 3.874, 11.239], [9.932, 1.533, 7.401], [9.964, 1.321, 11.199], [0.762, 9.695, 15.393], [4.329, 6.147, 12.114], [4.771, 2.489, 8.924], [1.541, 8.143, 13.026], [4.992, 4.576, 10.279], [3.667, 1.329, 8.548], [3.086, 6.443, 9.792], [2.744, 3.464, 5.474], [8.448, 7.494, 6.7], [9.599, 6.671, 17.7], [2.189, 8.795, 11.653], [3.612, 7.319, 6.43], [2.287, 4.319, 12.558], [7.721, 10.218, 5.962], [0.664, 5.128, 5.781], [2.115, 6.365, 8.479], [6.062, 6.389, 8.169], [9.028, 1.337, 12.535], [2.249, 4.91, 6.022], [8.604, 1.15, 8.255], [9.87, 1.815, 5.798], [2.579, 3.47, 10.168], [0.709, 8.877, 9.533], [9.213, 6.976, 10.409], [9.361, 3.34, 5.46], [0.924, 1.578, 5.333], [7.606, 2.42, 8.07], [9.434, 7.773, 7.978], [8.337, 8.736, 5.659], [10.243, 7.594, 9.305], [4.711, 6.505, 7.308], [4.56, 2.338, 11.628], [7.852, 10.403, 7.574], [8.73, 5.434, 12.449], [9.651, 4.77, 6.204], [9.295, 4.494, 7.776], [0.63, 6.315, 8.954], [6.132, 10.405, 5.616], [3.072, 6.178, 5.374], [0.381, 5.073, 11.016], [4.128, 8.732, 5.844], [7.008, 7.414, 7.394], [8.808, 6.131, 5.869], [6.715, 4.896, 8.158], [2.352, 7.602, 7.44], [10.48, 7.628, 12.967], [8.712, 0.802, 5.218], [2.308, 6.818, 13.481], [2.51, 1.845, 7.529], [9.048, 1.114, 9.847], [7.809, 0.8, 14.803], [0.392, 2.636, 11.323], [8.71, 1.702, 23.708], [3.124, 6.959, 19.58], [8.975, 0.042, 19.615], [4.61, 6.943, 18.077], [7.1, 8.94, 16.502], [8.679, 3.453, 21.754], [9.628, 3.385, 17.573], [7.404, 5.208, 19.796], [1.025, 8.688, 23.782], [4.851, 8.423, 20.185], [6.665, 3.319, 18.346], [2.038, 7.44, 17.864], [4.834, 5.19, 22.238], [8.713, 8.695, 23.718], [8.677, 10.442, 21.762], [1.146, 5.319, 16.265], [5.954, 3.444, 21.942], [3.464, 1.695, 23.72], [8.682, 6.953, 21.753], [0.716, 10.479, 19.027], [0.709, 6.947, 21.953], [3.201, 3.68, 19.652], [0.103, 8.266, 15.926], [9.853, 5.105, 20.118], [3.465, 8.686, 23.708], [7.423, 6.944, 23.335], [9.06, 0.454, 17.471], [10.09, 5.199, 22.24], [1.237, 2.89, 16.178], [7.191, 7.269, 18.464], [7.418, 3.448, 23.334], [3.43, 6.924, 21.76], [8.798, 6.751, 19.678], [2.653, 10.452, 19.7], [10.09, 8.694, 22.251], [3.424, 10.447, 21.764], [3.425, 3.435, 21.755], [3.463, 5.182, 23.714], [10.09, 1.696, 22.247], [1.023, 1.697, 23.777], [1.02, 5.196, 23.772], [7.421, 10.446, 23.342], [5.626, 8.684, 18.446], [9.355, 5.478, 15.208], [0.702, 3.446, 21.956], [2.174, 10.442, 23.352], [6.274, 8.692, 23.766], [0.703, 10.444, 21.968], [8.528, 3.479, 19.553], [5.907, 5.316, 18.42], [6.269, 5.195, 23.764], [1.419, 0.155, 16.487], [8.71, 5.203, 23.705], [7.983, 7.042, 16.385], [6.0, 1.413, 18.882], [3.912, 2.304, 15.432], [4.49, 1.84, 20.114], [2.173, 6.938, 23.345], [3.059, 3.867, 16.082], [2.232, 8.651, 20.13], [4.833, 1.696, 22.244], [9.517, 8.641, 20.088], [6.271, 1.701, 23.767], [9.98, 1.908, 19.883], [7.022, 10.038, 19.062], [4.841, 8.69, 22.242], [0.539, 1.572, 17.808], [5.949, 10.445, 21.958], [2.076, 5.236, 19.642], [2.174, 3.442, 23.343], [5.955, 6.94, 21.944], [4.652, 5.174, 20.106], [6.249, 1.035, 16.889], [6.71, 5.613, 16.543], [8.036, 7.507, 14.407], [1.796, 9.228, 14.209], [2.169, 2.112, 18.821], [7.581, 1.701, 20.031], [9.563, 2.81, 14.725], [3.786, 4.985, 14.563], [4.085, 4.11, 17.78], [0.72, 6.918, 16.981], [6.464, 3.252, 15.533], [4.11, 10.383, 15.817], [4.249, 10.298, 18.389], [6.75, 3.189, 12.327], [10.271, 3.997, 15.989], [9.266, 6.549, 13.704], [2.88, 1.498, 13.229], [7.648, 0.106, 16.431]]}, "structure_after_r2SCAN": {"cell_angstrom": [10.5, 10.5, 29.0], "elements": "Si Si Si O Si O Si O O O O Si Si Si Si O O Si O Si Si O O Si O Si O O Si O O Si O Si O Si Si O Si Si Si O O O O O O O O Si O O O O Si O O O O O O O O O O O O O O O O O O Hf Hf O O O O O O O O O Hf O O O O O O O O Hf O O O Hf O Hf O O Hf O Hf Hf Hf O O O Hf O O Hf Hf O O Hf O O Hf Hf O O O Hf Hf O O Hf Hf O Hf O O O O Hf Hf O O Hf O O O O O O O O O O O Ge Tl Tl O Tl Ge Ge Tl Ge", "tags": "101111000111011101011101101001101000010001110000010101001001000001010111211112112111222122212111221211221122222222112222112121111211212112121221111111111111111111", "positions_angstrom": [[3.246, 5.667, 13.152], [4.583, 10.281, 6.143], [4.519, 6.133, 10.48], [10.279, 0.324, 14.474], [9.272, 5.463, 10.919], [8.397, 4.311, 10.1], [7.96, 3.932, 8.529], [3.571, 0.845, 5.385], [2.392, 4.998, 7.647], [0.559, 0.193, 11.289], [5.708, 6.916, 9.686], [9.294, 1.536, 14.106], [2.43, 1.911, 5.902], [1.667, 9.874, 10.443], [4.205, 3.222, 10.321], [2.76, 0.385, 9.704], [4.439, 0.126, 7.746], [1.436, 3.954, 11.218], [9.932, 1.533, 7.401], [10.001, 1.382, 11.158], [0.827, 9.906, 15.308], [4.358, 6.234, 12.083], [4.771, 2.489, 8.924], [1.568, 8.246, 12.977], [5.004, 4.611, 10.26], [3.667, 1.329, 8.548], [3.094, 6.456, 9.778], [2.744, 3.464, 5.474], [8.448, 7.494, 6.7], [9.702, 6.909, 17.606], [2.231, 8.844, 11.589], [3.612, 7.319, 6.43], [2.301, 4.445, 12.525], [7.721, 10.218, 5.962], [0.664, 5.128, 5.781], [2.115, 6.365, 8.479], [6.062, 6.389, 8.169], [9.062, 1.486, 12.472], [2.249, 4.91, 6.022], [8.604, 1.15, 8.255], [9.87, 1.815, 5.798], [2.594, 3.564, 10.139], [0.698, 8.921, 9.508], [9.194, 7.008, 10.383], [9.361, 3.34, 5.46], [0.924, 1.578, 5.333], [7.606, 2.42, 8.07], [9.434, 7.773, 7.978], [8.337, 8.736, 5.659], [10.246, 7.624, 9.306], [4.711, 6.505, 7.308], [4.536, 2.38, 11.613], [7.852, 10.403, 7.574], [8.68, 5.533, 12.428], [9.651, 4.77, 6.204], [9.295, 4.494, 7.776], [0.636, 6.339, 8.966], [6.132, 10.405, 5.616], [3.072, 6.178, 5.374], [0.349, 5.118, 11.034], [4.128, 8.732, 5.844], [7.008, 7.414, 7.394], [8.808, 6.131, 5.869], [6.715, 4.896, 8.158], [2.352, 7.602, 7.44], [10.52, 7.723, 12.861], [8.712, 0.802, 5.218], [2.344, 6.942, 13.473], [2.51, 1.845, 7.529], [9.067, 1.126, 9.828], [7.876, 1.047, 14.729], [0.452, 2.679, 11.229], [8.845, 2.001, 23.603], [3.248, 7.238, 19.472], [9.087, 0.326, 19.522], [4.732, 7.241, 17.976], [7.205, 9.216, 16.404], [8.815, 3.752, 21.648], [9.723, 3.642, 17.459], [7.523, 5.493, 19.697], [1.16, 8.987, 23.676], [4.992, 8.734, 20.084], [6.799, 3.607, 18.232], [2.148, 7.69, 17.741], [4.969, 5.489, 22.133], [8.848, 8.994, 23.612], [8.812, 10.74, 21.656], [1.226, 5.538, 16.18], [6.089, 3.743, 21.836], [3.599, 1.994, 23.615], [8.818, 7.251, 21.647], [0.849, 10.775, 18.933], [0.845, 7.246, 21.847], [3.323, 3.966, 19.56], [0.15, 8.49, 15.846], [9.973, 5.402, 20.007], [3.6, 8.984, 23.603], [7.559, 7.242, 23.229], [9.168, 0.731, 17.363], [10.225, 5.498, 22.134], [1.304, 3.098, 16.028], [7.31, 7.559, 18.37], [7.553, 3.747, 23.229], [3.566, 7.223, 21.655], [8.913, 7.043, 19.583], [2.78, 10.729, 19.599], [10.225, 8.992, 22.146], [3.559, 10.746, 21.658], [3.56, 3.734, 21.649], [3.598, 5.48, 23.609], [10.226, 1.995, 22.141], [1.158, 1.995, 23.671], [1.156, 5.495, 23.667], [7.556, 10.744, 23.237], [5.748, 8.977, 18.348], [9.438, 5.688, 15.124], [0.837, 3.745, 21.85], [2.31, 10.741, 23.246], [6.41, 8.99, 23.66], [0.838, 10.742, 21.863], [8.658, 3.773, 19.447], [6.028, 5.605, 18.328], [6.404, 5.494, 23.658], [1.513, 0.368, 16.376], [8.846, 5.502, 23.6], [8.089, 7.321, 16.297], [6.128, 1.726, 18.791], [3.981, 2.492, 15.408], [4.601, 2.121, 20.005], [2.308, 7.237, 23.24], [3.132, 4.051, 16.059], [2.372, 8.935, 20.019], [4.968, 1.994, 22.139], [9.633, 8.935, 19.976], [6.406, 2.0, 23.662], [10.107, 2.206, 19.754], [7.15, 10.337, 18.95], [4.976, 8.988, 22.136], [0.642, 1.846, 17.71], [6.084, 10.744, 21.852], [2.2, 5.52, 19.544], [2.309, 3.741, 23.238], [6.091, 7.239, 21.838], [4.771, 5.476, 20.0], [6.329, 1.298, 16.807], [6.809, 5.902, 16.441], [8.088, 7.718, 14.306], [1.823, 9.383, 14.107], [2.3, 2.443, 18.645], [7.704, 1.996, 19.938], [9.651, 3.04, 14.594], [3.846, 5.117, 14.516], [4.228, 4.378, 17.696], [0.821, 7.142, 16.885], [6.514, 3.551, 15.474], [4.181, 10.561, 15.745], [4.337, 10.557, 18.261], [6.743, 3.19, 12.332], [10.359, 4.225, 15.872], [9.273, 6.701, 13.616], [2.845, 1.649, 13.288], [7.737, 0.383, 16.363]]}, "run_times": ["melt and quench of 2 cells with the learned potential PET-MAD, 64 runs (162 atoms): 2,270 to 5,699 s each on 4 vCPUs (AMD EPYC, Intel Xeon).", "r²SCAN relaxation, 128 runs (162 atoms): 89 to 699 s each on 16 vCPUs (AMD EPYC, Intel Xeon).", "HSE06 single point, 4 runs (162 atoms): 408 to 1,136 s each on 16 vCPUs (AMD EPYC, Intel Xeon)."]}